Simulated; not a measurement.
{"formula": "Sr4AuBi2", "space_group": "R-3m", "property": "electric field gradients and quadrupole couplings", "method": {"name": "r²SCAN+rVV10", "program": "dft", "known_error": "In our tests on 74 crystals, 83 quadrupole couplings of various elements lay typically 10% from the measured ones, and within 25% four times in five, though small ones can be far off."}, "notes": ["The gradients are for atoms at rest. Vzz is the tensor's principal value of largest size. A coupling is the size of eQVzz/h, for the isotope's tabulated quadrupole moment Q (Stone, IAEA, INDC(NDS)-0833, 2021, and for Bi arXiv:2503.19488). A site's number counts its element's sites in the structure's order. The gradients are calculated with harder PAW data than usual, which can change the gradients at elements other than Bi by about a tenth.", "Spin–orbit coupling is left out, which can move the gradients at and beside Au and Bi. In our tests it moved some heavy elements' by next to nothing, and Bi's in Bi₂Se₃ by over half."], "caution": "Some of these results are doubtful; see the notes after them.", "values": {"sites": {"Sr1": {"Vzz_1e21_V_per_m2": -0.89, "asymmetry": 0.0, "isotope": "87Sr", "quadrupole_coupling_size_MHz": 6.59, "highest_NQR_line_MHz": 1.1}, "Sr2": {"Vzz_1e21_V_per_m2": 0.76, "asymmetry": 0.0, "isotope": "87Sr", "quadrupole_coupling_size_MHz": 5.61, "highest_NQR_line_MHz": 0.935}, "Au": {"Vzz_1e21_V_per_m2": null}, "Bi": {"Vzz_1e21_V_per_m2": 0.93, "asymmetry": 0.0, "Vzz_axis": "along c (towards a neighbouring Sr)", "isotope": "209Bi", "quadrupole_coupling_size_MHz": 9.52, "highest_NQR_line_MHz": 1.59}}}, "structure": {"cell": {"a": 5.598, "c": 27.554}, "sites": [["Sr", "6c", 0, 0, 0.1213], ["Sr", "6c", 0, 0, 0.3708], ["Au", "3a", 0, 0, 0], ["Bi", "6c", 0, 0, 0.2458]], "relaxed_in": "r²SCAN+rVV10", "starting_structure": "a calculated one from the Alexandria database"}, "ground_state": {"method": "r²SCAN+rVV10", "program": "dft", "energy_above_hull_meV_per_atom": 96, "magnetic_order": "none"}, "notes_on_the_results": {"notes": ["In 10²¹ V/m², Vzz comes out as +0.18 (asymmetry 0.00) at Au. That isn't given as a value, since it changes much with the k-points.", "By Löwdin's projections, Bi's p orbital along the axis of Vzz holds 1.30 electrons, and the two across it 1.31 each on average. These counts move charge from anions to cations, so they compare only between sites with like neighbours, and to about 0.03 electron. In our tests an imbalance of under 0.2 electron followed the gradient poorly.", "At Sr1 and Sr2, a coarser mesh of k-points may change the gradient by up to a quarter, or by 0.04 × 10²¹ V/m² where it is small."]}, "run_times": {"this_property": ["r²SCAN+rVV10 single point with electric field gradients, 2 runs (7 atoms, 800 eV cutoff): 66 s (1,728 k-points) and 66 s (864 k-points) on 16 vCPUs (Intel Xeon).", "r²SCAN+rVV10 single point (7 atoms, 392 k-points): 36 s on 4 vCPUs (Intel Xeon).", "Together these used 38 vCPU-minutes."]}}